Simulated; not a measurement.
{"formula": "BaAu4", "space_group": "C2/m", "property": "relaxed structure and formation energy", "method": {"name": "r²SCAN", "program": "our DFT code", "known_error": "On alloys and other crystals with few anions or none in our tests, it missed measured formation enthalpies by 0.05 eV per atom and volumes by 1.5% on average. Its competing phases and elements may have used any of our builds. Put on one zero, their energies agreed within 0.13 meV per atom in nine of ten, but about one magnetic run in fifty ended in another state."}, "notes": ["A learned potential took the relaxation's first steps, and DFT finished it. No distortion of lower symmetry was looked for, except any that an order of spins or orbitals brings, so the crystal may be unstable against one.", "The values with spin–orbit coupling rest on a further run, with no atom moved. All the others leave it out. In our tests on six compounds, our DFT code and VASP differed by 0.01 eV per atom on average in the coupling's effect on the formation energy.", "The hull is built from a list of measured and predicted phases of these elements, in the same method. Most of those were relaxed by a learned potential and then loosely by DFT, which in a few left the potential's cell as it was.", "In our tests the cohesive energies of 22 transition metals missed by 0.4 eV per atom on average, and a compound carries its elements' errors in proportion.", "The states at the Fermi level are averaged over about 0.1 eV.", "A label such as Au1 counts that element's sites, in the structure's order.", "The formation energy is relative to bcc Ba and fcc Au."], "structure": {"cell": {"a": 7.379, "b": 6.669, "c": 6.054, "beta": 124.55}, "sites": [["Ba", "2a", 0, 0, 0], ["Au", "4h", 0, 0.2891, 0.5], ["Au", "4i", 0.3253, 0, 0.7414]], "relaxed_in": "r²SCAN", "before_relaxation": {"source": "a calculated one from the Alexandria database", "space_group": "C2/m", "cell": {"a": 7.683, "b": 6.742, "c": 5.981, "beta": 125.18}, "sites": [["Ba", "2a", 0, 0, 0], ["Au", "4h", 0, 0.2913, 0.5], ["Au", "4i", 0.3184, 0, 0.7366]]}}, "values": {"formation_energy_eV_per_atom": -0.509, "energy_above_hull_meV_per_atom": 43, "cohesive_energy_eV_per_atom": 3.65, "band_gap_eV": 0.0, "states_at_fermi_level_per_eV_per_atom": 0.25, "unenhanced_sommerfeld_coefficient_mJ_per_K2_per_mol_of_atoms": 0.59, "density_g_per_cm3": 12.52, "volume_Å3_per_atom": 24.54, "magnetic_order": "none", "formation_energy_with_spin_orbit_eV_per_atom": -0.497, "band_gap_with_spin_orbit_eV": 0.0, "states_at_fermi_level_with_spin_orbit_per_eV_per_atom": 0.26, "dimensions_of_bonding": 3, "is_polar": false, "nearest_neighbours_Å": {"Au–Au": 2.7, "Ba–Au": 3.48}, "neighbours": {"Ba": "16 Au at 3.48 to 3.70 Å", "Au1": "5 Au (2 at 2.76 and 3 at 2.81 Å) and 4 Ba (2 at 3.48 and 2 at 3.59 Å)", "Au2": "5 Au (1 at 2.70, 2 at 2.76 and 2 at 2.81 Å) and 4 Ba (1 at 3.53, 2 at 3.60 and 1 at 3.70 Å)"}, "lowest_mixture_of_other_formulas": [{"formula": "BaAu5", "space_group": "P6/mmm", "share_of_atoms": 0.8, "formation_energy_eV_per_atom": -0.486, "structure_is_from": "the Materials Project"}, {"formula": "BaAu2", "space_group": "P6/mmm", "share_of_atoms": 0.2, "formation_energy_eV_per_atom": -0.816, "structure_is_from": "the Materials Project"}], "energy_above_that_mixture_meV_per_atom": 43}, "notes_on_the_results": {"notes": ["Another structure of this formula, one from Alexandria in space group I4/mmm, lies 4 meV per atom below the crystal, which counts as a tie, and has nearly the same volume.", "No lower state came from starting with parallel spins.", "Its electrons could fill whole bands, but these overlap the next by at least 1.80 eV."]}, "run_times": {"relaxation_and_ground_state": ["The learned potential PET-MAD, first guess at the structure, which DFT may not use (5 atoms): 11 s on 4 vCPUs (Intel Xeon).", "Our DFT code, r²SCAN single point, 5 runs (5 atoms): from 11 s (80 k-points, spin-polarised) to 32 s (704 k-points) on 4 vCPUs (Intel Xeon), summing to 94 s.", "Our DFT code, r²SCAN relaxation (5 atoms, 320 k-points, 7 steps): 14 s on 16 vCPUs (Intel Xeon).", "Our DFT code, r²SCAN single point with band energies (5 atoms, 384 k-points, bands at 496 k-points): 8 s on 16 vCPUs (AMD EPYC).", "Our DFT code, r²SCAN single point with density of states (5 atoms, 150 k-points, 1,200-point k-mesh for the density of states): 31 s on 4 vCPUs (Intel Xeon).", "Our DFT code, r²SCAN+SOC single point with density of states (5 atoms, 150 k-points, 1,200-point k-mesh for the density of states): 20 s on 16 vCPUs (AMD EPYC).", "Together these used 20 vCPU-minutes."]}}